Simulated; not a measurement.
{"formula": "Na2MnSe2", "space_group": "Ibam", "property": "magnetic ground state among collinear orders", "method": {"name": "r²SCAN+rVV10", "program": "dft", "known_error": "On insulators without a U in our tests, it told rightly whether a magnet has a net moment or is an antiferromagnet in 124 of 135, missed measured ordered moments by 0.4 μB on average, and gave an order to 9 of 22 that really have none. Its competing phases and elements may have used any of our builds. Put on one zero, their energies agreed within 0.13 meV per atom in nine of ten, but about one magnetic run in fifty ended in another state."}, "notes": ["The moments are spins alone, and a site's is that within a sphere whose radius is about 0.4 of its atom's shortest bond.", "Without a U, the gap in r²SCAN+rVV10 of a compound with moments on an open d shell can be several times too narrow."], "caution": "Some of these results are doubtful; see the notes after them.", "structure": {"cell": {"a": 6.757, "b": 11.708, "c": 5.946}, "sites": [["Na", "8j", 0.1523, 0.3591, 0], ["Mn", "4a", 0, 0, 0.25], ["Se", "8j", 0.2216, 0.1154, 0]], "relaxed_in": "r²SCAN+rVV10", "starting_structure": "a calculated one from the Alexandria database"}, "values": {"magnetic_order": "antiferromagnetic", "kind_of_order_is_decided_in_this_method": true, "net_moment_μB_per_formula_unit": 0.0, "site_moments_μB": {"Mn": [4.08, -4.08]}, "list_of_orders": [{"order": "the ground state's order (spins opposed in all of the Mn–Mn pairs at 3.07 Å, all at 6.72 Å and none at 6.83 Å)", "energy_meV_per_magnetic_atom": -218}, {"order": "spins opposed in all of the Mn–Mn pairs at 3.07 Å, half at 6.72 Å and all at 6.83 Å", "energy_meV_per_magnetic_atom": -217}, {"order": "spins opposed in all of the Mn–Mn pairs at 3.07 Å, none at 6.72 Å and none at 6.83 Å", "energy_meV_per_magnetic_atom": -216}, {"order": "spins opposed in half of the Mn–Mn pairs at 3.07 Å, half at 6.72 Å and none at 6.83 Å", "energy_meV_per_magnetic_atom": -109}, {"order": "parallel spins", "energy_meV_per_magnetic_atom": 0}]}, "ground_state": {"method": "r²SCAN+rVV10", "program": "dft", "energy_above_hull_meV_per_atom": 0}, "notes_on_the_results": {"notes": ["By their coarse meshes of k-points, the list's energies can be several meV off.", "Spins are opposed in all of the Mn–Mn pairs at 2.97 Å. The spins form alternating (011) layers, 2.7 Å apart.", "This is the lowest state found from eight collinear starts. The list's distances and energies, per Mn, are from rougher runs with fewer k-points, on the structure relaxed from parallel spins. With the two compared states relaxed and with the full k-points, this state lies 243 meV per Mn below parallel spins. The list leaves out further states, from −109 up."]}}